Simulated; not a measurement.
{"pair": "In–Pt", "atomic_numbers": [49, 78], "series": ["Short-range repulsion between In and another atom", "Short-range repulsion between Pt and another atom"], "about": "The energy of two neutral atoms as they're pushed together, over that of the separate atoms in the same method. It sets how an ion scatters and slows in plasma etching, sputtering and implantation. Each value is that of the lowest electronic state found with the nuclei at rest. A real collision can be too fast to stay in that state, and can eject electrons, and in a solid the neighbours change the last few eV.", "method": "All-electron calculations in PySCF, spin-unrestricted, with scalar relativity (spin-free X2C), Gaussian nuclei, density fitting and no spin–orbit coupling. The basis is Dyall's uncontracted all-electron triple-zeta one, to which we added even-tempered diffuse functions, and d and f functions in its gaps. It has no counterpoise correction. Of the functionals, r²SCAN is the main one, and only ωB97M-V has a term for dispersion.", "search": "At each distance r²SCAN searched the spins and the numbers of filled σ, π, δ and φ orbitals, in the like double-zeta basis, with real orbitals and the symmetry C2v. It moved one electron at a time, tried the neighbouring distances' configurations and orbitals, and tried opposite spins on the two atoms. The other methods ranked up to twelve of its configurations within 2 eV of its lowest, in that basis. Its own lowest few and each of theirs were then run in the triple-zeta basis, where each method gives its lowest. They all start from r²SCAN's orbitals, so they can miss a state that it puts higher or lacks, as where Hartree–Fock would part the two spins further, or slide into another of the same symmetry. No solution's stability was tested, so one may be a saddle point, and too high. For each free atom, up to eight within 2 eV were run in every method. A d-block atom was also run from every high-spin filling of its s and d orbitals, and of their hybrids. Under about 100 eV, Hartree–Fock then made a like search of its own for the pair, and gives the lower of its two results. MP2 and CCSD(T) weren't run on that search's states.", "correlated_methods": "CCSD(T) is unrestricted MP2 in the triple-zeta basis, plus the difference between CCSD(T) and MP2 in the double-zeta one, without its highest empty orbitals. For the pair it's the lowest over the configurations that are lowest in r²SCAN, ωB97M-V or MP2. A run with an amplitude over 0.6 has broken down, and isn't counted, for the pair or for an atom. CCSD(T) also needs the same Hartree–Fock determinant in both bases. So under 100 eV it isn't given where a jump in the difference between their MP2 correlation energies suggests otherwise, as at about 0.2% of points. MP2 and CCSD(T) correlate the outer 23 of the 127 electrons, and are given only at distances where a gap still lies between those and the rest. In MP2 tests of four heavy pairs that freeze shallow shells, that raised the repulsion by up to 4% at 20 to 110 eV, and by up to 16% at a few eV.", "formulas": "ZBL, Kr–C and Molière aren't calculations of this pair. They're the general screened Coulomb formulas that simulators of sputtering and implantation use, with the last two on Firsov's screening length, as in SDTrimSP's manual (Mutzke et al., report IPP 2019-02).", "numerical_checks": "A sample of 89 pairs was searched again, about twice as widely. Atoms with open d shells are the hardest to search, and there is one such atom in 39 of those pairs, and two in 14. Of the sample's 1845 distances, the second search was over 0.05 eV lower at 5 (at worst by 0.08 eV, for Mg–La at 2.2 Å, or 4% of its energy of 2.11 eV), and the first at 4 (at worst by 0.12 eV, for Br–Zr at 2 Å, or 7.1% of its energy of -1.67 eV). At 24 test geometries of 12 pairs, a much finer grid, exact integrals on the same density, and dropping fewer nearly dependent functions each moved r²SCAN's repulsion by at most 0.004 eV, and at most 0.7%.", "lab_check": "This sort of pair hasn't been checked against measurements, which we have only for pairs of noble gases. Pairs of noble gases missed our check against 26 curves of 14 pairs, which were fitted to the scattering of fast beams between 1954 and 1974, and mostly come from one review (Leonas, Sov. Phys. Usp. 15, 266 (1973)). At the middles of those curves, from 0.4 to 78 eV, r²SCAN's closest approach is off by a mean 5.4% (the mark was 5%, the signed mean is +3.7% and the worst 13%), CCSD(T)'s by 5.4% and the ZBL formula's by 9.7%. In its changes between pairs, of a mean 0.61 Å, r²SCAN is off by 21% (the mark was a third), with the right sign in 219 of the 222 over 0.1 Å.", "doubts": ["All the methods lack spin–orbit coupling, which is strong in Pt. In rough tests of six pairs with W, Pt, Pb or Bi (smeared r²SCAN without spin, in the double-zeta basis), it raised the repulsion by 8 to 48% at 2 to 5 eV, and moved it by up to 5% near 35 eV, and by at most 0.6% over 200 eV. So the last few eV are probably too low, and the free atom's spin needn't be the real one's."], "free_atoms_in_r²SCAN": {"In": {"spin": 1, "highest_filled_level_eV": -3.06}, "Pt": {"spin": 2, "highest_filled_level_eV": -5.54}}, "energies_eV": [{"distance_Å": 0.4, "r²SCAN": 8377.5, "LDA": 8355.6, "PBE0": 8372.0, "ωB97M-V": 8376.8, "Hartree–Fock": 8387.1, "ZBL": 9194.5, "Kr–C": 7999.9, "Molière": 9696.8}, {"distance_Å": 0.45, "r²SCAN": 5823.9, "LDA": 5806.5, "PBE0": 5820.3, "ωB97M-V": 5824.1, "Hartree–Fock": 5832.0, "ZBL": 6475.9, "Kr–C": 5562.6, "Molière": 7004.7}, {"distance_Å": 0.5, "r²SCAN": 4181.0, "LDA": 4166.9, "PBE0": 4178.5, "ωB97M-V": 4181.8, "Hartree–Fock": 4188.8, "ZBL": 4666.1, "Kr–C": 3955.9, "Molière": 5136.2}, {"distance_Å": 0.6, "r²SCAN": 2311.2, "LDA": 2300.2, "PBE0": 2309.7, "ωB97M-V": 2312.1, "Hartree–Fock": 2319.4, "ZBL": 2553.8, "Kr–C": 2110.0, "Molière": 2851.0}, {"distance_Å": 0.7, "r²SCAN": 1328.2, "LDA": 1319.4, "PBE0": 1327.0, "ωB97M-V": 1329.0, "Hartree–Fock": 1335.4, "ZBL": 1473.6, "Kr–C": 1186.8, "Molière": 1630.7}, {"distance_Å": 0.8, "r²SCAN": 782.3, "LDA": 775.7, "PBE0": 781.7, "ωB97M-V": 783.2, "Hartree–Fock": 788.1, "ZBL": 884.6, "Kr–C": 693.0, "Molière": 952.7}, {"distance_Å": 0.9, "r²SCAN": 479.0, "LDA": 473.9, "PBE0": 478.7, "ωB97M-V": 479.8, "Hartree–Fock": 484.0, "MP2": 481.6, "CCSD(T)": 482.3, "ZBL": 548.2, "Kr–C": 415.7, "Molière": 565.5}, {"distance_Å": 1.0, "r²SCAN": 303.4, "LDA": 298.9, "PBE0": 303.3, "ωB97M-V": 304.1, "Hartree–Fock": 307.9, "MP2": 305.2, "CCSD(T)": 306.0, "ZBL": 348.9, "Kr–C": 254.3, "Molière": 339.9}, {"distance_Å": 1.1, "r²SCAN": 195.0, "LDA": 191.2, "PBE0": 195.2, "ωB97M-V": 195.9, "Hartree–Fock": 199.6, "MP2": 196.3, "CCSD(T)": 197.1, "ZBL": 227.4, "Kr–C": 157.9, "Molière": 206.3}, {"distance_Å": 1.2, "r²SCAN": 125.8, "LDA": 122.7, "PBE0": 126.2, "ωB97M-V": 126.8, "Hartree–Fock": 130.6, "MP2": 126.5, "CCSD(T)": 127.6, "ZBL": 151.3, "Kr–C": 99.08, "Molière": 126.3}, {"distance_Å": 1.3, "r²SCAN": 81.26, "LDA": 78.62, "PBE0": 81.78, "ωB97M-V": 82.35, "Hartree–Fock": 86.2, "MP2": 81.6, "CCSD(T)": 82.68, "ZBL": 102.7, "Kr–C": 62.73, "Molière": 77.87}, {"distance_Å": 1.4, "r²SCAN": 51.68, "LDA": 49.36, "PBE0": 52.22, "ωB97M-V": 52.82, "Hartree–Fock": 56.43, "MP2": 51.43, "CCSD(T)": 52.63, "ZBL": 70.89, "Kr–C": 40.0, "Molière": 48.29}, {"distance_Å": 1.5, "r²SCAN": 31.97, "LDA": 29.98, "PBE0": 32.52, "ωB97M-V": 33.05, "Hartree–Fock": 36.32, "MP2": 31.49, "CCSD(T)": 32.64, "ZBL": 49.72, "Kr–C": 25.65, "Molière": 30.1}, {"distance_Å": 1.6, "r²SCAN": 19.04, "LDA": 17.3, "PBE0": 19.57, "ωB97M-V": 20.04, "Hartree–Fock": 23.01, "MP2": 18.47, "CCSD(T)": 19.54, "ZBL": 35.36, "Kr–C": 16.53, "Molière": 18.84}, {"distance_Å": 1.8, "r²SCAN": 5.05, "LDA": 3.648, "PBE0": 5.511, "ωB97M-V": 5.865, "Hartree–Fock": 8.466, "MP2": 4.431, "CCSD(T)": 5.353, "ZBL": 18.54, "Kr–C": 6.949, "Molière": 7.47}, {"distance_Å": 2.0, "r²SCAN": -0.711, "LDA": -1.918, "PBE0": -0.304, "ωB97M-V": -0.034, "Hartree–Fock": 2.362, "MP2": -1.245, "CCSD(T)": -0.489, "ZBL": 10.1, "Kr–C": 2.959, "Molière": 2.998}, {"distance_Å": 2.2, "r²SCAN": -2.813, "LDA": -3.91, "PBE0": -2.458, "ωB97M-V": -2.24, "Hartree–Fock": 0.005, "MP2": -3.19, "CCSD(T)": -2.629, "ZBL": 5.663, "Kr–C": 1.273, "Molière": 1.216}], "closest_approach": {"about": "The turning point of a head-on collision with that energy in the centre-of-mass frame, by interpolating each method's energies.", "values": [{"energy_eV": 1, "distance_Å": {"r²SCAN": 1.917, "LDA": 1.872, "PBE0": 1.935, "ωB97M-V": 1.947, "Hartree–Fock": 2.062, "MP2": 1.896, "CCSD(T)": 1.927, "ZBL": 2.84, "Kr–C": 2.258, "Molière": 2.244}, "formulas'_errors_in_%_of_r²SCAN's_distance": {"ZBL": 48.1, "Kr–C": 17.7, "Molière": 17.0}, "of_the_methods_but_Hartree–Fock": {"spread_in_%_of_r²SCAN's_distance": 3.9, "against_ZBL": "all stop the atoms closer together"}}, {"energy_eV": 3, "distance_Å": {"r²SCAN": 1.852, "LDA": 1.816, "PBE0": 1.865, "ωB97M-V": 1.875, "Hartree–Fock": 1.973, "MP2": 1.836, "CCSD(T)": 1.86, "ZBL": 2.428, "Kr–C": 1.997, "Molière": 2.0}, "formulas'_errors_in_%_of_r²SCAN's_distance": {"ZBL": 31.1, "Kr–C": 7.8, "Molière": 8.0}, "of_the_methods_but_Hartree–Fock": {"spread_in_%_of_r²SCAN's_distance": 3.2, "against_ZBL": "all stop the atoms closer together"}}, {"energy_eV": 10, "distance_Å": {"r²SCAN": 1.708, "LDA": 1.685, "PBE0": 1.715, "ωB97M-V": 1.722, "Hartree–Fock": 1.769, "MP2": 1.698, "CCSD(T)": 1.713, "ZBL": 2.003, "Kr–C": 1.716, "Molière": 1.737}, "formulas'_errors_in_%_of_r²SCAN's_distance": {"ZBL": 17.3, "Kr–C": 0.5, "Molière": 1.7}, "of_the_methods_but_Hartree–Fock": {"spread_in_%_of_r²SCAN's_distance": 2.2, "against_ZBL": "all stop the atoms closer together"}}, {"energy_eV": 30, "distance_Å": {"r²SCAN": 1.513, "LDA": 1.5, "PBE0": 1.516, "ωB97M-V": 1.52, "Hartree–Fock": 1.543, "MP2": 1.51, "CCSD(T)": 1.517, "ZBL": 1.65, "Kr–C": 1.465, "Molière": 1.501}, "formulas'_errors_in_%_of_r²SCAN's_distance": {"ZBL": 9.0, "Kr–C": -3.2, "Molière": -0.8}, "of_the_methods_but_Hartree–Fock": {"spread_in_%_of_r²SCAN's_distance": 1.3, "against_ZBL": "all stop the atoms closer together"}}, {"energy_eV": 100, "distance_Å": {"r²SCAN": 1.253, "LDA": 1.246, "PBE0": 1.254, "ωB97M-V": 1.255, "Hartree–Fock": 1.264, "MP2": 1.254, "CCSD(T)": 1.256, "ZBL": 1.307, "Kr–C": 1.198, "Molière": 1.248}, "formulas'_errors_in_%_of_r²SCAN's_distance": {"ZBL": 4.3, "Kr–C": -4.4, "Molière": -0.4}, "of_the_methods_but_Hartree–Fock": {"spread_in_%_of_r²SCAN's_distance": 0.8, "against_ZBL": "all stop the atoms closer together"}}, {"energy_eV": 300, "distance_Å": {"r²SCAN": 1.002, "LDA": 0.999, "PBE0": 1.002, "ωB97M-V": 1.003, "Hartree–Fock": 1.006, "MP2": 1.004, "CCSD(T)": 1.004, "ZBL": 1.035, "Kr–C": 0.966, "Molière": 1.025}, "formulas'_errors_in_%_of_r²SCAN's_distance": {"ZBL": 3.2, "Kr–C": -3.6, "Molière": 2.2}, "of_the_methods_but_Hartree–Fock": {"spread_in_%_of_r²SCAN's_distance": 0.5, "against_ZBL": "all stop the atoms closer together"}}, {"energy_eV": 1000, "distance_Å": {"r²SCAN": 0.753, "LDA": 0.751, "PBE0": 0.753, "ωB97M-V": 0.753, "Hartree–Fock": 0.754, "ZBL": 0.775, "Kr–C": 0.731, "Molière": 0.791}, "formulas'_errors_in_%_of_r²SCAN's_distance": {"ZBL": 3.0, "Kr–C": -2.9, "Molière": 5.0}, "of_the_methods_but_Hartree–Fock": {"spread_in_%_of_r²SCAN's_distance": 0.2, "against_ZBL": "all stop the atoms closer together"}}, {"energy_eV": 3000, "distance_Å": {"r²SCAN": 0.555, "LDA": 0.554, "PBE0": 0.555, "ωB97M-V": 0.555, "Hartree–Fock": 0.555, "ZBL": 0.572, "Kr–C": 0.543, "Molière": 0.591}, "formulas'_errors_in_%_of_r²SCAN's_distance": {"ZBL": 3.2, "Kr–C": -2.1, "Molière": 6.6}, "of_the_methods_but_Hartree–Fock": {"spread_in_%_of_r²SCAN's_distance": 0.1, "against_ZBL": "all stop the atoms closer together"}}]}, "momentum_transfer_cross_section": {"about": "The classical scattering integral of 1 − cos θ over the impact area, at that energy in the centre-of-mass frame, by our own quadrature. A calculated curve counts only where it's positive, so the pair's attraction is left out. The nuclear stopping is the energy that the moving atom loses to one at rest, integrated over the impact area, and so is that area times half its loss in a head-on collision. It's for the elements' mean masses, and leaves out electronic stopping.", "values": [{"energy_eV": 100, "area_Å²": {"r²SCAN": 5.61, "LDA": 5.55, "PBE0": 5.63, "ωB97M-V": 5.64, "Hartree–Fock": 5.73, "MP2": 5.62, "CCSD(T)": 5.64, "ZBL": 6.15, "Kr–C": 5.08, "Molière": 5.45}, "formulas'_errors_in_%_of_r²SCAN's_area": {"ZBL": 9.6, "Kr–C": -9.5, "Molière": -2.9}, "nuclear_stopping": {"In on Pt": {"energy_in_the_laboratory_eV": 159, "eV_Å²": {"r²SCAN": 416.0, "ZBL": 456.0}}, "Pt on In": {"energy_in_the_laboratory_eV": 270, "eV_Å²": {"r²SCAN": 707.0, "ZBL": 775.0}}}}, {"energy_eV": 300, "area_Å²": {"r²SCAN": 3.71, "LDA": 3.68, "PBE0": 3.71, "ωB97M-V": 3.71, "Hartree–Fock": 3.74, "MP2": 3.72, "CCSD(T)": 3.72, "ZBL": 3.92, "Kr–C": 3.39, "Molière": 3.76}, "formulas'_errors_in_%_of_r²SCAN's_area": {"ZBL": 5.8, "Kr–C": -8.6, "Molière": 1.4}, "nuclear_stopping": {"In on Pt": {"energy_in_the_laboratory_eV": 477, "eV_Å²": {"r²SCAN": 824.0, "ZBL": 871.0}}, "Pt on In": {"energy_in_the_laboratory_eV": 810, "eV_Å²": {"r²SCAN": 1400.0, "ZBL": 1480.0}}}}, {"energy_eV": 1000, "area_Å²": {"r²SCAN": 2.14, "LDA": 2.13, "PBE0": 2.14, "ωB97M-V": 2.14, "Hartree–Fock": 2.14, "ZBL": 2.26, "Kr–C": 2.01, "Molière": 2.32}, "formulas'_errors_in_%_of_r²SCAN's_area": {"ZBL": 5.8, "Kr–C": -6.2, "Molière": 8.4}, "nuclear_stopping": {"In on Pt": {"energy_in_the_laboratory_eV": 1589, "eV_Å²": {"r²SCAN": 1580.0, "ZBL": 1680.0}}, "Pt on In": {"energy_in_the_laboratory_eV": 2699, "eV_Å²": {"r²SCAN": 2690.0, "ZBL": 2850.0}}}}, {"energy_eV": 3000, "area_Å²": {"r²SCAN": 1.21, "LDA": 1.2, "PBE0": 1.21, "ωB97M-V": 1.21, "Hartree–Fock": 1.21, "ZBL": 1.28, "Kr–C": 1.14, "Molière": 1.36}, "formulas'_errors_in_%_of_r²SCAN's_area": {"ZBL": 5.7, "Kr–C": -5.2, "Molière": 12.3}, "nuclear_stopping": {"In on Pt": {"energy_in_the_laboratory_eV": 4766, "eV_Å²": {"r²SCAN": 2680.0, "ZBL": 2840.0}}, "Pt on In": {"energy_in_the_laboratory_eV": 8097, "eV_Å²": {"r²SCAN": 4560.0, "ZBL": 4820.0}}}}]}, "electronic_states": {"about": "In r²SCAN. The screening is the energy as a share of the bare nuclei's repulsion. The spin is the excess of electrons with one spin over those with the other, or 2S. Where S² is well over S(S + 1), the determinant mixes several spin states, and its spin needn't be the true ground state's. Other methods' spins are given where their lowest configuration's differs. A dipole is positive if the second atom's end is. The next configuration's energy is over the lowest's, and is given only where one that was run lies within 1 eV. It has to differ in its numbers of σ, π, δ or φ electrons, or of doubly filled orbitals.", "values": [{"distance_Å": 0.4, "screening": 0.0609, "electrons": "43 σ, 52 π, 24 δ, 8 φ", "spin": 1, "S²": 0.76, "highest_filled_level_eV": -5.26, "dipole_D": 1.67, "next_configuration_eV": 0.38, "starts_tried": 9}, {"distance_Å": 0.45, "screening": 0.0476, "electrons": "44 σ, 52 π, 24 δ, 7 φ", "spin": 1, "S²": 1.02, "highest_filled_level_eV": -5.79, "dipole_D": 0.46, "next_configuration_eV": 0.85, "starts_tried": 21}, {"distance_Å": 0.5, "screening": 0.038, "electrons": "45 σ, 52 π, 24 δ, 6 φ", "spin": 1, "S²": 1.76, "highest_filled_level_eV": -6.17, "dipole_D": -1.51, "spin_in_other_methods": {"LDA": 3, "PBE0": 3, "ωB97M-V": 3, "Hartree–Fock": 3}, "next_configuration_eV": 0.83, "starts_tried": 20}, {"distance_Å": 0.6, "screening": 0.0252, "electrons": "46 σ, 52 π, 24 δ, 5 φ", "spin": 1, "S²": 0.75, "highest_filled_level_eV": -2.7, "dipole_D": 0.93, "starts_tried": 12}, {"distance_Å": 0.7, "screening": 0.0169, "electrons": "46 σ, 53 π, 24 δ, 4 φ", "spin": 1, "S²": 0.76, "highest_filled_level_eV": -2.57, "dipole_D": -1.18, "starts_tried": 10}, {"distance_Å": 0.8, "screening": 0.0114, "electrons": "46 σ, 53 π, 24 δ, 4 φ", "spin": 1, "S²": 0.76, "highest_filled_level_eV": -3.48, "dipole_D": -0.82, "starts_tried": 9}, {"distance_Å": 0.9, "screening": 0.00783, "electrons": "46 σ, 53 π, 24 δ, 4 φ", "spin": 1, "S²": 0.76, "highest_filled_level_eV": -5.01, "dipole_D": 0.13, "starts_tried": 11}, {"distance_Å": 1.0, "screening": 0.00551, "electrons": "46 σ, 53 π, 24 δ, 4 φ", "spin": 1, "S²": 0.76, "highest_filled_level_eV": -5.68, "dipole_D": 0.99, "spin_in_other_methods": {"Hartree–Fock": 3}, "next_configuration_eV": 0.15, "starts_tried": 14}, {"distance_Å": 1.1, "screening": 0.0039, "electrons": "46 σ, 53 π, 24 δ, 4 φ", "spin": 1, "S²": 0.76, "highest_filled_level_eV": -5.22, "dipole_D": 0.75, "spin_in_other_methods": {"Hartree–Fock": 3}, "next_configuration_eV": 0.26, "starts_tried": 15}, {"distance_Å": 1.2, "screening": 0.00274, "electrons": "46 σ, 53 π, 24 δ, 4 φ", "spin": 1, "S²": 0.76, "highest_filled_level_eV": -4.6, "dipole_D": 0.52, "spin_in_other_methods": {"Hartree–Fock": 3}, "next_configuration_eV": 0.76, "starts_tried": 12}, {"distance_Å": 1.3, "screening": 0.00192, "electrons": "46 σ, 53 π, 24 δ, 4 φ", "spin": 1, "S²": 0.76, "highest_filled_level_eV": -3.99, "dipole_D": 0.33, "next_configuration_eV": 0.6, "starts_tried": 12}, {"distance_Å": 1.4, "screening": 0.00131, "electrons": "47 σ, 52 π, 24 δ, 4 φ", "spin": 1, "S²": 0.76, "highest_filled_level_eV": -3.93, "dipole_D": -0.85, "next_configuration_eV": 0.58, "starts_tried": 9}, {"distance_Å": 1.5, "screening": 0.000871, "electrons": "47 σ, 52 π, 24 δ, 4 φ", "spin": 1, "S²": 0.76, "highest_filled_level_eV": -4.33, "dipole_D": -0.94, "starts_tried": 8}, {"distance_Å": 1.6, "screening": 0.000554, "electrons": "47 σ, 52 π, 24 δ, 4 φ", "spin": 1, "S²": 0.76, "highest_filled_level_eV": -4.59, "dipole_D": -1.07, "starts_tried": 10}, {"distance_Å": 1.8, "screening": 0.000165, "electrons": "47 σ, 52 π, 24 δ, 4 φ", "spin": 1, "S²": 0.76, "highest_filled_level_eV": -4.88, "dipole_D": -1.23, "starts_tried": 13}, {"distance_Å": 2.0, "screening": -2.58e-05, "electrons": "47 σ, 52 π, 24 δ, 4 φ", "spin": 1, "S²": 0.76, "highest_filled_level_eV": -5.03, "dipole_D": -1.34, "starts_tried": 14}, {"distance_Å": 2.2, "screening": -0.000112, "electrons": "47 σ, 52 π, 24 δ, 4 φ", "spin": 1, "S²": 0.76, "highest_filled_level_eV": -4.83, "dipole_D": -1.35, "next_configuration_eV": 0.58, "starts_tried": 14}]}, "convergence_with_the_basis": [{"distance_Å": 0.6, "r²SCAN_eV": {"double_zeta": 2340.7, "triple_zeta": 2311.2, "quadruple_zeta": 2301.7}, "triple_over_quadruple_in_%": 0.4}, {"distance_Å": 1.0, "r²SCAN_eV": {"double_zeta": 309.5, "triple_zeta": 303.4, "quadruple_zeta": 301.2}, "triple_over_quadruple_in_%": 0.7}, {"distance_Å": 1.5, "r²SCAN_eV": {"double_zeta": 32.57, "triple_zeta": 31.97, "quadruple_zeta": 31.82}, "triple_over_quadruple_in_%": 0.4}, {"distance_Å": 1.8, "r²SCAN_eV": {"double_zeta": 5.208, "triple_zeta": 5.05, "quadruple_zeta": 5.002}, "triple_over_quadruple_in_%": 1.0}], "against_VASP": {"about": "How close VASP's PAW files can come. These are other runs than those above: r²SCAN without spin and with Fermi smearing of 0.3 eV, for the pair and its atoms, so that both codes treat spin and occupations alike. The values are free energies. VASP had its PBE-made files, a cubic box of 11 Å and the stated cutoff. Its error is against PySCF with all electrons, and includes those of its frozen cores, its overlapping spheres, its cutoff and its box, and that of PySCF's basis. The box's reached 3.5% in tests with Cs, at 3 eV. VASP's error is given as a percentage only where the all-electron repulsion is over 3 eV. A null is a run that didn't converge or finish, as VASP's may not where its spheres overlap far.", "values": [{"distance_Å": 1.1, "all_electrons_eV": 195.1, "VASP_eV": {"In and Pt at 400 eV": 35.39, "In_d and Pt_pv at 400 eV": 116.9, "In_sv_GW and Pt_sv_GW at 900 eV": 222.4}, "error_in_%": {"In and Pt at 400 eV": -81.9, "In_d and Pt_pv at 400 eV": -40.1, "In_sv_GW and Pt_sv_GW at 900 eV": 14.0}}, {"distance_Å": 1.2, "all_electrons_eV": 126.0, "VASP_eV": {"In and Pt at 400 eV": 25.59, "In_d and Pt_pv at 400 eV": 78.65, "In_sv_GW and Pt_sv_GW at 900 eV": 139.5}, "error_in_%": {"In and Pt at 400 eV": -79.7, "In_d and Pt_pv at 400 eV": -37.6, "In_sv_GW and Pt_sv_GW at 900 eV": 10.7}}, {"distance_Å": 1.3, "all_electrons_eV": 81.46, "VASP_eV": {"In and Pt at 400 eV": 18.63, "In_d and Pt_pv at 400 eV": 54.15, "In_sv_GW and Pt_sv_GW at 900 eV": 87.41}, "error_in_%": {"In and Pt at 400 eV": -77.1, "In_d and Pt_pv at 400 eV": -33.5, "In_sv_GW and Pt_sv_GW at 900 eV": 7.3}}, {"distance_Å": 1.4, "all_electrons_eV": 52.13, "VASP_eV": {"In and Pt at 400 eV": 13.55, "In_d and Pt_pv at 400 eV": 37.53, "In_sv_GW and Pt_sv_GW at 900 eV": 54.43}, "error_in_%": {"In and Pt at 400 eV": -74.0, "In_d and Pt_pv at 400 eV": -28.0, "In_sv_GW and Pt_sv_GW at 900 eV": 4.4}}, {"distance_Å": 1.5, "all_electrons_eV": 32.54, "VASP_eV": {"In and Pt at 400 eV": 9.666, "In_d and Pt_pv at 400 eV": 25.58, "In_sv_GW and Pt_sv_GW at 900 eV": 33.39}, "error_in_%": {"In and Pt at 400 eV": -70.3, "In_d and Pt_pv at 400 eV": -21.4, "In_sv_GW and Pt_sv_GW at 900 eV": 2.6}}, {"distance_Å": 1.6, "all_electrons_eV": 19.59, "VASP_eV": {"In and Pt at 400 eV": 6.502, "In_d and Pt_pv at 400 eV": 16.71, "In_sv_GW and Pt_sv_GW at 900 eV": 19.9}, "error_in_%": {"In and Pt at 400 eV": -66.8, "In_d and Pt_pv at 400 eV": -14.7, "In_sv_GW and Pt_sv_GW at 900 eV": 1.6}}, {"distance_Å": 1.8, "all_electrons_eV": 5.536, "VASP_eV": {"In and Pt at 400 eV": 1.637, "In_d and Pt_pv at 400 eV": 5.278, "In_sv_GW and Pt_sv_GW at 900 eV": 5.57}, "error_in_%": {"In and Pt at 400 eV": -70.4, "In_d and Pt_pv at 400 eV": -4.7, "In_sv_GW and Pt_sv_GW at 900 eV": 0.6}}, {"distance_Å": 2.0, "all_electrons_eV": -0.332, "VASP_eV": {"In and Pt at 400 eV": -1.351, "In_d and Pt_pv at 400 eV": -0.315, "In_sv_GW and Pt_sv_GW at 900 eV": -0.344}}, {"distance_Å": 2.2, "all_electrons_eV": -2.569, "VASP_eV": {"In and Pt at 400 eV": -2.793, "In_d and Pt_pv at 400 eV": -2.558, "In_sv_GW and Pt_sv_GW at 900 eV": -2.58}}, {"distance_Å": 2.4, "all_electrons_eV": -3.226, "VASP_eV": {"In and Pt at 400 eV": -3.274, "In_d and Pt_pv at 400 eV": -3.223, "In_sv_GW and Pt_sv_GW at 900 eV": -3.23}}]}, "run_times": ["a free atom's levels in PySCF, in r²SCAN and then Hartree–Fock, to choose its frozen core, 2 runs (1 atoms): 3 to 10 s each on 16 vCPUs (AMD EPYC).", "all-electron runs of a free atom in PySCF: a search of its configurations in r²SCAN, and then LDA, PBE0, ωB97M-V, Hartree–Fock, MP2 and CCSD(T), 2 runs (1 atoms): 30 to 421 s each on 16 vCPUs (AMD EPYC).", "all-electron runs of the pair at each distance in PySCF: a search of its configurations in r²SCAN, and then LDA, PBE0, ωB97M-V, Hartree–Fock, MP2 and CCSD(T) (2 atoms): 5,730 s on 32 vCPUs (Intel Xeon).", "a search of the pair's configurations, in all-electron Hartree–Fock in PySCF (2 atoms): 2,471 s on 32 vCPUs (AMD EPYC).", "all-electron runs of a free atom in PySCF, from each high-spin filling of its s and d orbitals: r²SCAN, LDA, PBE0, ωB97M-V, Hartree–Fock, MP2 and CCSD(T) (1 atoms): 360 s on 16 vCPUs (AMD EPYC).", "all-electron r²SCAN single points without spin in PySCF, of the pair and its atoms (2 atoms): 529 s on 16 vCPUs (AMD EPYC)."]}